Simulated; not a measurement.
{"formula": "CuTe", "space_group": "Pmmn", "property": "sound speeds, the Debye temperature, and rough estimates of the thermal conductivity", "method": {"name": "Christoffel's equation for sound, starting from the crystal as relaxed in revTPSS", "program": "VASP 6.6.1", "run_in": "revTPSS", "by_quantity": ["Debye temperature, longitudinal speed of sound, transverse speed of sound: revTPSS, from the elastic constants"], "in_general": "The elastic constants, from strained cells in the ground state's own method, give the speeds and the Debye temperature. Cahill's model gives the conductivity of a glass, and Slack's formula a rough one for the crystal, with no scattering calculated and the anharmonicity guessed from Poisson's ratio. In our test on 51 measured crystals, with r²SCAN's elastic constants, Slack's was typically off by a factor of 2.6, either way. The ground state's own program gives the stresses. Our own scripts fit the elastic constants to them, and apply the published formulas.", "caveats": ["revTPSS has no long-range dispersion forces, so any speed that rests on contacts between neutral layers, chains or molecules is unsure."]}, "notes": ["revTPSS has no long-range dispersion forces, so any speed that rests on contacts between neutral layers, chains or molecules is unsure."], "values": {"longitudinal_sound_speed_of_a_polycrystal_in_km/s": 2.64, "shear_sound_speed_of_a_polycrystal_in_km/s": 1.58, "Debye_mean_of_the_sound_speeds_in_km/s": 1.68, "highest_sound_speed_in_any_direction_in_km/s": 3.67, "lowest_sound_speed_in_any_direction_in_km/s": 1.27, "acoustic_impedance_of_a_polycrystal_in_MRayl": 18.8, "Debye_temperature_from_the_elastic_constants_in_K": 178, "least_lattice_thermal_conductivity_at_300_K_by_Cahill's_model_in_W/(m_K)": 0.4, "lattice_thermal_conductivity_at_300_K_by_Slack's_formula_in_W/(m_K)": null}, "structure": {"origin_choice": 2, "cell": {"a": 3.168, "b": 3.937, "c": 7.137}, "sites": [["Cu", "2a", 0.25, 0.25, 0.0352], ["Te", "2b", 0.25, 0.75, 0.271]], "relaxed_in": "revTPSS", "starting_structure": "a measured one from the Crystallography Open Database"}, "notes_on_the_results": {"notes": ["Sound, from the elastic constants by VASP's revTPSS: in a polycrystal 2.64 km/s lengthwise and 1.58 in shear, from a bulk modulus of 25.9 GPa, a shear modulus of 17.8 GPa and a density of 7.13 g/cm³. Its acoustic impedance is 18.8 MRayl.", "The three waves' speeds in km/s are 3.04, 1.90 and 1.27 along a; 3.67, 1.90 and 1.50 along b; 1.80, 1.50 and 1.27 along c. Over all directions they range from 1.27 to 3.67.", "Debye temperature: 178 K, from a mean speed of 1.68 km/s, which is over the single crystal's directions and weights the slowest waves most.", "Cahill's model gives 0.40 W/(m K) at 300 K for the conductivity that its lattice would have as a glass, which is roughly the least that it could have.", "In revTPSS it is a metal, whose electrons carry and scatter heat, so Slack's estimate is left out."]}, "run_times": {"this_calculation": ["The learned potential PET-OMat, finite-difference Hessian to precondition DFT's relaxation, 6 runs (4 atoms): 10 to 12 s each on 4 vCPUs, summing to 67 s.", "VASP, revTPSS relaxation in a fixed cell for the elastic constants, 6 runs (4 atoms, 4,807 k-points): from 11 min (4 steps) to 15 min (3 steps) on 32 vCPUs, summing to 76 min.", "Together these used 41 vCPU-hours."]}}